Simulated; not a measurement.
{"formula": "Ca5YbO6", "space_group": "C2/m", "property": "electric field gradients and quadrupole couplings", "method": {"name": "r²SCAN", "program": "dft", "known_error": "In our tests on 74 crystals, 83 quadrupole couplings of various elements lay typically 10% from the measured ones, and within 25% four times in five, though small ones can be far off."}, "notes": ["The gradients are for atoms at rest. Vzz is the tensor's principal value of largest size. A coupling is the size of eQVzz/h, for the isotope's tabulated quadrupole moment Q (Stone, IAEA, INDC(NDS)-0833, 2021). A site's number counts its element's sites in the structure's order.", "Spin–orbit coupling is left out, which can move the gradients at and beside Yb. In our tests it moved some heavy elements' by next to nothing, and Bi's in Bi₂Se₃ by over half.", "The remaining notes are on the crystal's structure and ground state.", "r²SCAN binds trivalent Yb too weakly, by about 0.6 eV for each Yb atom beyond its usual error, and divalent YbCl₂ by 0.4, in our tests against measurement."], "caution": "Some of these results are doubtful; see the notes after them.", "values": {"sites": {"Ca1": {"Vzz_1e21_V_per_m2": 0.47, "asymmetry": 0.76, "isotope": "43Ca", "quadrupole_coupling_size_MHz": 0.467, "highest_NQR_line_MHz": 0.094}, "Ca2": {"Vzz_1e21_V_per_m2": -0.26, "asymmetry": 0.3, "isotope": "43Ca", "quadrupole_coupling_size_MHz": 0.256, "highest_NQR_line_MHz": 0.054}, "Ca3": {"Vzz_1e21_V_per_m2": 0.16, "asymmetry": 0.25, "isotope": "43Ca", "quadrupole_coupling_size_MHz": 0.161, "highest_NQR_line_MHz": 0.034}, "Yb": {"Vzz_1e21_V_per_m2": null}, "O1": {"Vzz_1e21_V_per_m2": 0.15, "asymmetry": 0.86, "Vzz_axis": "along its bonds to Ca and Yb", "isotope": "17O", "quadrupole_coupling_size_MHz": 0.094, "highest_NQR_line_MHz": 0.025}, "O2": {"Vzz_1e21_V_per_m2": 0.16, "asymmetry": 0.41, "Vzz_axis": "along its bonds to Ca and Yb", "isotope": "17O", "quadrupole_coupling_size_MHz": 0.097, "highest_NQR_line_MHz": 0.028}}}, "structure": {"cell": {"a": 5.873, "b": 10.171, "c": 5.872, "beta": 109.48}, "sites": [["Ca", "2a", 0, 0, 0], ["Ca", "4g", 0, 0.3332, 0], ["Ca", "4h", 0, 0.1666, 0.5], ["Yb", "2d", 0, 0.5, 0.5], ["O", "4i", 0.2521, 0, 0.7483], ["O", "8j", 0.2483, 0.3346, 0.749]], "relaxed_in": "r²SCAN", "starting_structure": "a calculated one from the Open Quantum Materials Database"}, "ground_state": {"method": "r²SCAN", "program": "dft", "energy_above_hull_meV_per_atom": 6, "magnetic_order": "none"}, "notes_on_the_results": {"notes": ["In 10²¹ V/m², Vzz comes out as −0.43 (asymmetry 0.75) at Yb. That isn't given as a value, since the f shell may be partly filled, and this calculation can't be relied on for which of its orbitals are filled.", "By Löwdin's projections, O1's p orbital along the axis of Vzz holds 1.68 electrons, and the two across it 1.68 each on average; O2's p orbital along the axis of Vzz holds 1.68 electrons, and the two across it 1.68 each on average. These counts move charge from anions to cations, so they compare only between sites with like neighbours, and to about 0.03 electron. In our tests an imbalance of under 0.2 electron followed the gradient poorly.", "At Ca1, Ca2 and Ca3, a coarser mesh of k-points may change the gradient by up to a quarter, or by 0.04 × 10²¹ V/m² where it is small.", "Where the asymmetry is near 1, Vzz's sign and axis say little.", "The remaining notes are on the crystal's structure and ground state.", "r²SCAN puts ytterbium's filled 4f states too high, which often closes a gap. In that functional the crystal's electrons nearly fill whole bands, so the real one may well be a semiconductor.", "Spin–orbit coupling takes the ground state's density of states at the Fermi level from 0.23 to 0.00 per eV per atom."]}, "run_times": {"this_property": ["r²SCAN single point with electric field gradients, 2 runs (12 atoms): 22 s (576 k-points) and 37 s (11×11×11 k-mesh) on 16 vCPUs (Intel Xeon).", "r²SCAN single point (12 atoms, 576 k-points): 35 s on 16 vCPUs (Intel Xeon).", "Together these used 25 vCPU-minutes."]}}